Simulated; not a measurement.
{"formula": "Ta3B2S", "space_group": "P6_3/mmc", "property": "optical response and colour of a metal", "method": {"name": "r²SCAN", "program": "dft", "known_error": "In our tests on 21 metals, its reflectance near 633 nm missed the measured one by 4 percentage points in the median, but by 19 to 28 in copper, TiN and AuAl₂, and in an earlier test by 38 in VN."}, "notes": ["The spectrum is that of independent particles, without local fields or spin–orbit coupling. The free electrons' damping isn't calculated, but taken as 0.1 eV. The transitions between bands are smeared by 0.1 eV, and their lifetimes, which would smooth peaks and dips, are left out.", "A reflectance is a flat surface's at normal incidence, and the colour is that of its mirror reflection in daylight. They and ε are means over polarisations. The film is free-standing and has that mean ε, and the sunlight is AM1.5G. The sphere is far smaller than the wavelength, and a value for a range is a mean over photon energy. The dip is the lowest clear local minimum from 390 to 750 nm, and its place is only rough.", "The lowest plasmon is taken as the first energy at which ε₁ rises through zero with an ε₂ under 2, or under 5 if that zero is sharp. The strongest peak of energy loss can lie far higher. Over 8 eV ε₁ often grazes zero, so the plasmon can be many eV wide, and another zero could have counted. Its energy hasn't been tested against measurement."], "structure": {"cell": {"a": 3.324, "c": 16.745}, "sites": [["Ta", "2a", 0, 0, 0], ["Ta", "4f", "1/3", "2/3", 0.1448], ["B", "4f", "1/3", "2/3", 0.5778], ["S", "2b", 0, 0, 0.25]], "relaxed_in": "r²SCAN", "starting_structure": "a calculated one from the Open Quantum Materials Database"}, "values": {"unscreened_plasma_energy_of_free_electrons_eV": 4.35, "least_unscreened_plasma_energy_over_polarisations_eV": 3.75, "polarisation_of_plasmon_and_onset": "across c", "lowest_plasmon_eV": 22.62, "interband_onset_eV": null, "reflectance_percent": {"450 nm": 44, "550 nm": 49, "633 nm": 50, "650 nm": 51}, "permittivity_at_633_nm": {"ε1": 2.1, "ε2": 19}, "dip_in_reflectance": {"wavelength_nm": 400, "reflectance_percent": 42}, "interband_ε2": {"0.5 eV": 73, "0.75 eV": 53, "1 eV": 32, "1.25 eV": 20, "1.5 eV": 18, "2 eV": 18, "3 eV": 13, "5 eV": 11}, "colour_CIELAB": {"L*": 75, "a*": -1, "b*": 5, "C*": 5}, "sunlight_absorbed_by_an_opaque_piece_percent": 45, "daylight_through_a_10_nm_film_percent": 26, "width_of_hyperbolic_range_eV": 0.0, "absorption_of_a_small_sphere_in_water_um2_per_um3": {"400 to 700 nm": 14, "700 to 1350 nm": 6.3}, "mean_interband_ε2_from_800_to_2500_nm": 36}, "ground_state": {"method": "r²SCAN", "program": "dft", "energy_above_hull_meV_per_atom": 95, "magnetic_order": "none"}, "notes_on_the_results": {"notes": ["The free electrons' plasma energy is 4.35 eV (4.6 across c and 3.8 along c). The plasmon is given for light polarised across c, where the crystal conducts best. That polarisation's ε₁ first rises through zero at 1.43 eV, but with an ε₂ of 15 that is too damped to count as a plasmon. The lowest zero that is sharp, or has little loss, is the plasmon at 22.62 eV.", "For light polarised across c, the ε₂ of the transitions between bands is already over 1 at 0.3 eV, the lowest energy that is looked at, so no onset is given. A clear window, in which it stays under 1 just above the plasmon, is looked for only where the plasmon lies under 5 eV.", "At 633 nm, by axis, ε is 3.5 + 17i across c and −0.68 + 22i along c. Depending on the polarisation, it reflects 48% across c and 56% along c, a contrast of 9 points by the unrounded values.", "The absorption of a small sphere of it in water has no strong, clear peak between 0.5 and 5 eV, but rises to 45 μm² per μm³ by 5 eV. The sphere's plasmon needs ε₁ near −3.5 and a small ε₂.", "From 1.43 eV to 2.99 eV, ε₁ is negative for one polarisation and positive for another, and that is the widest of several such stretches. But to count as hyperbolic it has to be larger in size than ε₂ in both, and no such range is 0.05 eV wide. Within that stretch it comes nearest at 2.80 eV, where ε is 5.8 + 12i across c and −2.1 + 15i along c."]}, "run_times": {"this_property": ["r²SCAN single point with independent-particle optics (12 atoms, 507 k-points, 134 bands, k·p interpolation between the k-points): 2.2 min on 4 vCPUs (Intel Xeon)."]}}